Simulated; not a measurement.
{"formula": "KMgCl3", "space_group": "P4/mbm", "property": "phonon spectrum", "method": {"name": "harmonic phonons by finite displacements in r²SCAN", "program": "Our DFT code for the forces and phonopy 4.13 for the interpolation, with our own scripts for the force constants and sums", "known_error": "In our tests of r²SCAN, 11 of 136 crystals with a measured structure had an imaginary mode, and in 7 crystals whose lowest mode was at 20i to 73i cm⁻¹, VASP's lay within 9 cm⁻¹ of it."}, "notes": ["The force constants are from frozen waves at 7 distinct wavevectors, on a superlattice that is at least 17 Å across.", "The LO–TO splitting is from Born charges and ε∞ found by perturbation theory in our DFT code with r²SCAN.", "The optical frequencies at Γ are without the shift of the longitudinal modes.", "The zone's boundary is listed only where a wave doubles the cell.", "The dispersion's lines are in the reciprocal axes of the conventional cell, and run from Γ up to the wave that doubles the primitive cell. A point with * is interpolated, which is least sure for the lowest branches, and can make a real mode imaginary. At ζ = 0 the longitudinal modes have their shift for that direction.", "A negative frequency is an imaginary one.", "The remaining notes are on the crystal's structure and ground state.", "The gap of a halide in r²SCAN is typically 25 to 35% too narrow, by our tests."], "caution": "Some of these results are doubtful; see the notes after them.", "structure": {"cell": {"a": 6.912, "c": 5.058}, "sites": [["K", "2c", 0, 0.5, 0.5], ["Mg", "2a", 0, 0, 0], ["Cl", "2b", 0, 0, 0.5], ["Cl", "4g", 0.2006, 0.7006, 0]], "relaxed_in": "r²SCAN", "starting_structure": "a calculated one from the Materials Cloud three-dimensional crystals database, as copied in the data set Massive Atomic Diversity"}, "values": {"has_imaginary_modes": true, "most_imaginary_frequency_cm-1": -31, "most_imaginary_at": "Z", "highest_frequency_cm-1": 349, "optical_frequencies_at_gamma_cm-1": [47, 47, 63, 87, 89, 89, 105, 105, 117, 122, 122, 125, 125, 133, 142, 149, 157, 157, 171, 179, 240, 249, 273, 278, 278, 285, 285], "highest_longitudinal_frequency_at_gamma_cm-1": 349, "frequencies_at_zone_boundary_cm-1": {"Z": [-31, -31, 52, 52, 65, 78, 78, 99, 99, 106, 109, 109, 120, 135, 137, 152, 152, 161, 161, 165, 170, 178, 245, 264, 270, 276, 276, 287, 287, 289], "A": [32, 32, 44, 44, 86, 86, 87, 87, 108, 108, 121, 121, 134, 134, 136, 136, 146, 146, 163, 163, 170, 170, 266, 266, 270, 270, 274, 274, 293, 293], "R": [44, 44, 55, 55, 67, 67, 72, 72, 101, 101, 117, 117, 142, 142, 149, 149, 154, 154, 184, 184, 187, 187, 218, 218, 264, 264, 266, 266, 316, 316], "X": [52, 52, 63, 63, 66, 66, 91, 91, 96, 96, 101, 101, 122, 122, 136, 136, 146, 146, 148, 148, 190, 190, 207, 207, 245, 245, 264, 264, 331, 331], "M": [58, 58, 69, 69, 77, 77, 84, 84, 100, 100, 104, 104, 133, 133, 138, 138, 143, 143, 144, 144, 145, 145, 244, 244, 254, 254, 276, 276, 295, 295]}, "dispersion_cm-1": {"(ζ, 0, 0)": {"ζ = 0": [0, 0, 0, 47, 58, 63, 87, 89, 96, 105, 108, 117, 122, 122, 125, 125, 133, 142, 149, 157, 171, 179, 188, 240, 249, 273, 278, 283, 285, 349], "ζ = 1/4*": [35, 36, 51, 53, 64, 67, 76, 91, 100, 103, 109, 112, 113, 125, 127, 131, 138, 143, 150, 159, 172, 188, 191, 241, 241, 248, 273, 274, 310, 344], "ζ = 1/2": [52, 52, 63, 63, 66, 66, 91, 91, 96, 96, 101, 101, 122, 122, 136, 136, 146, 146, 148, 148, 190, 190, 207, 207, 245, 245, 264, 264, 331, 331]}, "(ζ, ζ, 0)": {"ζ = 0": [0, 0, 0, 47, 58, 63, 87, 89, 96, 105, 108, 117, 122, 122, 125, 125, 133, 142, 149, 157, 171, 179, 188, 240, 249, 273, 278, 283, 285, 349], "ζ = 1/4*": [42, 49, 56, 59, 70, 78, 83, 86, 96, 102, 103, 104, 120, 123, 135, 139, 140, 143, 150, 152, 159, 187, 205, 227, 242, 247, 277, 289, 299, 334], "ζ = 1/2": [58, 58, 69, 69, 77, 77, 84, 84, 100, 100, 104, 104, 133, 133, 138, 138, 143, 143, 144, 144, 145, 145, 244, 244, 254, 254, 276, 276, 295, 295]}, "(0, 0, ζ)": {"ζ = 0": [0, 0, 0, 47, 47, 63, 87, 89, 89, 105, 105, 120, 122, 122, 125, 125, 133, 142, 157, 157, 171, 179, 195, 240, 273, 278, 278, 285, 285, 323], "ζ = 1/4*": [37, 37, 53, 53, 63, 63, 66, 82, 91, 98, 98, 114, 114, 135, 145, 150, 150, 156, 156, 171, 177, 178, 201, 221, 277, 277, 286, 286, 293, 310], "ζ = 1/2": [-31, -31, 52, 52, 65, 78, 78, 99, 99, 106, 109, 109, 120, 135, 137, 152, 152, 161, 161, 165, 170, 178, 245, 264, 270, 276, 276, 287, 287, 289]}}, "density_of_states": {"bin_width_cm-1": 20, "percent_of_modes": [0, 2, 10, 9, 8, 10, 9, 13, 6, 5, 3, 3, 5, 7, 3, 4, 2, 0], "percent_imaginary": 0.2}, "mean_frequency_cm-1": null, "zero_point_energy_meV_per_atom": null, "vibrational_entropy_J_per_K_mol_atoms": null, "isochoric_heat_capacity_J_per_K_mol_atoms": null}, "ground_state": {"method": "r²SCAN", "program": "our DFT code", "energy_above_hull_meV_per_atom": 13, "magnetic_order": "none"}, "notes_on_the_results": {"notes": ["There are imaginary modes at 1 of the 7 wavevectors that were calculated. The lowest calculated mode is 31i cm⁻¹ at Z. It has 76% of its kinetic energy on Cl and 24% on K. Cl moves furthest. So the crystal would distort at 0 K, unless zero-point motion prevents it. Heat can make such a structure stable, which harmonic phonons can't show.", "The sums over the modes don't count as values, since they need every mode to be real. With every imaginary mode, which is 0.2% of all, taken as a real one of the same size, the sums over the zone give a mean frequency of 153 cm⁻¹, a zero-point energy of 28.4 meV per atom, and at 298 K an entropy of 37.3 and a heat capacity of 23.6 J/(K·mol of atoms).", "The remaining notes are on the crystal's structure and ground state.", "The crystal lies 13 meV per atom above another structure of this formula, one from Alexandria in space group Pnma."]}, "run_times": {"this_property": ["Our DFT code, r²SCAN single point, 9 runs (10 atoms, 64 k-points): 8 to 16 s each on 4 vCPUs (AMD EPYC), summing to 2.1 min.", "Our DFT code, r²SCAN single point, 27 runs: from 5 s (20 atoms, 32 k-points) to 24 s (40 atoms, 16 k-points) on 16 vCPUs (AMD EPYC), summing to 5.3 min.", "Our DFT code, r²SCAN DFPT permittivity and Born charges with their ground state (10 atoms, 48 k-points, further k-points of its own for the field's response): 17 s on 4 vCPUs (AMD EPYC).", "phonopy, phonon spectrum and thermal properties from given force constants (10 atoms): 2 s on 4 vCPUs (AMD EPYC).", "phonopy, phonon density of states from given force constants (10 atoms): 2 s on 4 vCPUs (AMD EPYC).", "phonopy, phonon dispersion from given force constants (10 atoms): 2 s on 4 vCPUs (AMD EPYC).", "Together these used 94 vCPU-minutes."]}}